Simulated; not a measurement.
{"formula": "Mg2TeSe", "space_group": "I-42d", "property": "point defect", "of": {"defect": "Se vacancy"}, "method": {"name": "r²SCAN+rVV10 supercell at one k-point, searched from several starting structures in PBEsol, corrected for its size, and set against HSE06's band edges", "program": "VASP 6.6.1, with our DFT code for the band edges and the permittivity, and pydefect 0.10.1 for the correction", "known_error": "Seven anion vacancies' levels were 0.6 eV from measured ones on average; formation energies were 0.5 eV off for Schottky and Frenkel pairs, nearly all in halides, and a like calculation of neutral oxygen vacancies was 0.8 eV off."}, "notes": ["Charges from +2 to −2 were calculated, in a supercell of 48 atoms whose images lie 11.6 Å apart. There, at one mean-value k-point, away from Γ, VASP relaxed 13 defect structures with PBEsol, and then, with r²SCAN+rVV10, the best at each charge that the defect held. A relaxation stops, often at its first step in the second functional, once it is predicted to gain under 4 meV more in the first or 8 meV in the second, and that gain is counted. One that runs out of steps may have up to 50 meV left. The size correction (after Kumagai and Oba) uses a static permittivity of 7.0 to 7.1 by axis.", "The remaining notes are on the crystal's structure and ground state.", "The gap in r²SCAN+rVV10 is typically 20 to 30% too narrow, by our tests.", "With spin–orbit coupling a gap in r²SCAN+rVV10 is usually too narrow, so it needn't be nearer the real one than the gap without."], "caution": "Some of these results are doubtful; see the notes after them.", "values": {"host_band_gap_eV": 3.27, "stable_charges": [2, 0, -1], "further_charges_may_be_stable": true, "transition_levels": [{"charges": "+2/0", "above_valence_band_eV": 1.51, "below_conduction_band_eV": 1.76}, {"charges": "0/-1", "above_valence_band_eV": 3.05, "below_conduction_band_eV": 0.22}], "formation_energy_with_fermi_level_at_valence_band_top_eV": {"+2": -1.47, "+1": 0.11, "0": 1.55, "-1": 4.61, "-2": 8.42}, "formation_energy_with_fermi_level_in_mid_gap_eV": 1.55, "growth_for_these_energies": {"favours_the_defect": "most", "chemical_potentials_from_elements_at_0_K_eV": {"Se": -2.95}, "in_equilibrium_with": ["the phases into which the crystal would decompose, in its place", "elemental Mg", "solid MgSe from the Materials Project"]}, "opposite_growth": {"chemical_potentials_from_elements_at_0_K_eV": {"Se": -0.98}, "in_equilibrium_with": ["the phases into which the crystal would decompose, in its place", "solid MgSe from the Materials Project", "solid MgTe from the Materials Project", "solid MgTe₂ from the Materials Project"], "adds_to_formation_energy_eV": 1.97}, "unpaired_electrons": {"+2": 0, "0": 0, "-1": 1}, "capture_of_a_carrier": {"charge_before": 2, "captures": "electron", "zero_phonon_line_eV": 1.69, "relaxation_energy_eV": 1.0, "mean_phonon_energy_meV": 14, "huang_rhys_factor": 69.3, "classical_barrier_to_nonradiative_capture_eV": 0.12, "emission_peak_if_radiative_eV": 0.69, "emission_width_at_300_K_eV": 0.54}}, "structure": {"cell": {"a": 6.189, "c": 12.314}, "sites": [["Mg", "8d", 0.2773, 0.25, 0.125], ["Te", "4a", 0, 0, 0], ["Se", "4b", 0, 0, 0.5]], "relaxed_in": "r²SCAN+rVV10", "starting_structure": "a calculated one from the Alexandria database"}, "ground_state": {"method": "r²SCAN+rVV10", "program": "our DFT code", "energy_above_hull_meV_per_atom": 22, "magnetic_order": "none"}, "notes_on_the_results": {"notes": ["Aligned by the mean electrostatic potential, HSE06's valence-band top lies 0.29 eV below r²SCAN+rVV10's, and its conduction-band bottom 0.01 eV below r²SCAN+rVV10's, whose gap is 2.98 eV with the supercell's settings. These values leave out spin–orbit coupling, which narrows the ground state's gap by 0.17 eV. Unless it is said below, a deep level stays put while those edges move, so its depth changes by that edge's shift.", "The level (+2/0) takes more than one electron at once, but there the charge +1 lies 0.07 eV higher, so near that a negative U isn't shown.", "At a charge of +2, its 4 nearest Mg (at first 2.58 Å away) move about 0.75 Å outwards. At a charge of 0, its 4 nearest Mg (at first 2.58 Å away) move about 0.3 Å inwards. At a charge of −1, with one unpaired electron and 54% of the atoms' spin on four Mg, its 4 nearest Mg (at first 2.58 Å away) move about 0.4 Å inwards.", "These energies put the crystal 22 meV per atom above its competing phases of other formulas, which is within the functional's error, so it is taken as level with them, which narrows the chemical potentials' range or fixes them.", "At a charge of +2 the defect can capture an electron from the conduction-band bottom, which frees 1.69 eV. The atoms then move, by 6.8 amu^½ Å in mass-weighted distance, and give 1.00 eV to phonons, so the emission peaks at 0.69 eV. Of that relaxation, 0.09 eV is the correction for the cell's size, mostly for the ions' polarisation beyond it. The motion and its forces are only those within the cell. By the forces that set off that motion, the phonons' mean energy is 14 meV, and so the Huang–Rhys factor is 69. That makes the band 0.28 eV wide at half its height in the cold, and 0.54 eV at 300 K. The two states' parabolas cross 0.12 eV up, which is the classical barrier to capture without light. Any error in HSE06's gap passes into these energies. This capture is at the level (+2/+1), 1.58 eV above the valence-band top and 1.69 eV below the conduction-band bottom. That isn't among the levels above, since the state at a charge of +1 misses being stable by 0.07 eV where it comes nearest. In that state, with one unpaired electron, its 4 nearest Mg (at first 2.58 Å away) move about 0.15 Å outwards. Stiff modes rule the phonons' mean energy, so the Huang–Rhys factor is a lower bound. In our tests in GaN, this method's emission peaks were 0.15 to 0.9 eV too low.", "With the Fermi level less than 0.74 eV above the valence-band top its energy is below zero, so it would form until it had pushed the Fermi level back.", "HSE06 often makes so wide a gap too narrow, by a few tenths of an eV or, in the widest, by over 2 eV, so levels may lie further from one edge or both than is given, and one just inside the true gap may be missed. The edges' error also passes into the formation energies of charged states, and of those with a shallow or localised carrier.", "The remaining notes are on the crystal's structure and ground state.", "An estimate puts this formula's other structure higher. It rests on a stored DFT result in our DFT code's r²SCAN, shifted by a fit to the scale of our DFT code's r²SCAN+rVV10. Only the shift depends on a structure that a learned potential relaxed."]}, "run_times": {"this_property": ["Our DFT code, r²SCAN single point, 2 runs (8 atoms): 7 s (36 k-points) and 9 s (144 k-points) on 4 vCPUs (AMD EPYC).", "Our DFT code, r²SCAN single point with band energies, 3 runs (8 atoms): from 10 s (36 k-points, bands at 9 k-points) to 12 s (36 k-points, bands at 49 k-points) on 4 vCPUs (AMD EPYC), summing to 33 s.", "Our DFT code, HSE06 single point with band energies (8 atoms, 3×3×3 k-mesh, bands at 2 k-points): 22 s on 16 vCPUs (AMD EPYC).", "Our DFT code, r²SCAN DFPT Γ-point phonons, permittivity and Born charges with their ground state (8 atoms, 36 k-points, further k-points of its own for the field's response): 87 s on 4 vCPUs (AMD EPYC).", "pydefect, finite-size charge corrections, 16 runs: 2 to 3 s each on 4 vCPUs, summing to 35 s.", "Its runs, timed or not, include those on the perfect crystal, and any on an element, but not those behind its hull of competing phases."]}}